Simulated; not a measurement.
{"formula": "C3H7NO5", "space_group": "P2_1/c", "property": "effective masses", "method": {"name": "r²SCAN+rVV10 without spin–orbit coupling or phonons, as the bare bands' conductivity masses, averaged over each edge's carriers at 300 K", "program": "The DFT code and BoltzTraP2 26.3.1"}, "notes": ["A carrier's mass is the harmonic mean over directions.", "The distance to the next band is the least at one k-point, among the states within 0.1 eV of the edge.", "Values are capped at 50 mₑ. A heavier mass is only rough, and the interpolation's noise can make it far too light.", "Coordinates of k are in the reciprocal axes of the conventional cell.", "The remaining notes are on the crystal's structure and ground state.", "The gap in r²SCAN+rVV10 is typically 20 to 30% too narrow, by our tests."], "caution": "Some of these results are doubtful; see the notes after them.", "values": {"electron_mass_mₑ": 3.9, "electron_masses_by_direction_mₑ": {"along b": 2.2, "at 2° from the normal to the ab plane": 5.0, "at 2° from a": 8.0}, "electron_density_of_states_mass_mₑ": 5.7, "effective_density_of_conduction_states_at_300_K_per_cm3": 3.4e+20, "conduction_bottom_at": "near k = (0.33, 0, −0.33)", "distance_to_the_next_conduction_band_eV": 0.0, "hole_mass_mₑ": 7.5, "hole_masses_by_direction_mₑ": {"along b": 2.9, "at 10° from a": 24, "at 10° from the normal to the ab plane": "over 50"}, "hole_density_of_states_mass_mₑ": 13, "effective_density_of_valence_states_at_300_K_per_cm3": 1.2e+21, "valence_top_at": "near k = (0.5, 0, −0.33)", "distance_to_the_next_valence_band_eV": 0.0}, "structure": {"cell": {"a": 4.078, "b": 9.04, "c": 14.17, "beta": 95.92}, "sites": [["C", "4e", -0.012, 0.2078, 0.3547], ["C", "4e", 0.1812, 0.1499, 0.844], ["C", "4e", 0.1992, 0.0689, 0.3428], ["H", "4e", 0.1337, 0.609, 0.0326], ["H", "4e", 0.2042, 0.7056, 0.2057], ["H", "4e", 0.1962, 0.2041, 0.0344], ["H", "4e", 0.2966, 0.1932, 0.1534], ["H", "4e", 0.4649, 0.6144, 0.4201], ["H", "4e", 0.4522, 0.0516, 0.7521], ["H", "4e", 0.5162, 0.1981, 0.5875], ["O", "4e", 0.152, 0.7086, 0.0591], ["O", "4e", 0.2255, 0.5229, 0.9086], ["O", "4e", 0.2205, 0.0578, 0.9072], ["O", "4e", 0.2873, 0.1399, 0.7605], ["O", "4e", 0.3188, 0.0591, 0.2641], ["N", "4e", 0.385, 0.2042, 0.0885]], "relaxed_in": "r²SCAN+rVV10", "starting_structure": "a measured one from the Crystallography Open Database"}, "ground_state": {"method": "r²SCAN+rVV10", "program": "dft", "energy_above_hull_meV_per_atom": 92, "magnetic_order": "none"}, "notes_on_the_results": {"notes": ["Holes, whose edge lies at a point near k = (0.5, 0, −0.33): 2.93 mₑ along b, 23.8 at 10° from a and 71 at 10° from the normal to the ab plane, with a harmonic mean of 7.54. Their density-of-states mass, with all bands and valleys, is 13.0 mₑ. At the edge's own wavevector, the next band lies 0.01 eV lower. Among the states within 0.1 eV of the edge, that vertical distance falls to zero.", "HSE06 puts the valence top at Γ, so the holes' masses may differ from these.", "The remaining notes are on the crystal's structure and ground state.", "Its volume ends 7% smaller than in the measured structure from which it began. The calculation leaves out thermal and zero-point expansion."], "on_the_method": {"known_error": "We have no test on bands as narrow as its electrons' and holes', whose masses depend strongly on the functional, and whose real carriers often hop as small polarons."}}, "run_times": {"this_property": ["r²SCAN+rVV10 single point with band energies, 6 runs (64 atoms, 20 k-points): from 8 s (bands at 2 k-points) to 46 s (bands at 320 k-points) on 16 vCPUs (AMD EPYC), summing to 3.0 min.", "BoltzTraP2, band interpolation and Boltzmann transport (64 atoms, 14 bands, 450 irreducible k-points): 6 s on 4 vCPUs (AMD EPYC).", "Together these used 48 vCPU-minutes."]}}